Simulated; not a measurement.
{"fragment": "H2", "formula": "H2", "covered_by": "Cl*, 8 in the cell, or 7.2 a nm²", "face": "Mo(321)", "about": "Part of a network of reactions for the thermal atomic layer deposition of Mo on itself. The slab was cut from the crystal at rev-vdW-DF2's lattice (a = 3.149 Å), and is 8.2 Å thick, with its lowest 45% of atoms held. It has narrow (110) terraces, between close-packed steps. In rev-vdW-DF2's tests of this slab with Cl, CO and an adatom, a finer k-mesh than the energies' moved an energy of adsorption by up to 0.02 eV (0.9%), a wider cell (where the site was the same) by 0.010 eV (0.5%), and more held layers by 0.007 eV (0.4%), where the percentages are of those energies' mean size.", "method": "Plane-wave PAW DFT in our DFT code. rev-vdW-DF2 made the structures and vibrations, from starts that learned potentials proposed, and r²SCAN+rVV10, optB88-vdW and RPBE are single points on those structures. optB88-vdW is close kin to rev-vdW-DF2, so their agreement shows little. RPBE has no dispersion, so it binds large fragments too weakly, to the slab and to each other. A star marks what is adsorbed. Energies are electronic, with no zero-point energy unless they say so. PET-MAD ran with D3 dispersion. The slab is Mo66, with its lowest 30 atoms held, in a cell of 1.11 nm² by 25 Å, with a dipole correction. Its k-mesh is 2×2 shifted for structures and 3×3 for energies, which are extrapolated from a Gaussian smearing of 0.2 eV. Each energy had a search for lower electronic states. rev-vdW-DF2's also tested for a magnet, and the other methods have spin only where it found one. In a bond or a structure the slab's atoms are marked (s) and the layer's (l), and z is from the slab's highest atom under the layer alone. Atoms count as bonded within 1.22 times the sum of their covalent radii plus 0.1 Å, and hollows of different stacking aren't told apart. Wavenumbers are with the slab held still, so by the reduced mass the stretch of a bond to one of its atoms is too low, by up to about half where that atom is much the lighter. The layer is held still too, so the stretch of a heavy atom's bond to one of its light atoms can be several times too low. The layer's copies are spectators, and whatever the equation names is added to them. Every structure has that same count, which stay whole on the slab but are arranged anew, and its energy is taken against the layer alone, as its own search arranged it, which needn't be the lowest way. What is added can squeeze the spectators into the rest of a small cell, which can cost more than on a wide face at this coverage. Only a metal atom that is added, bare or in a complex, may bond to spectators, and not if one of its ligands is their like. Any other bond to one counts as another species, and so as another step. Whether such a layer would form, or last at a process's temperature, isn't tested here.", "the_layer_alone_in_rev-vdW-DF2": {"copies_by_their_bonds": {"Cl to 2 Mo": 5, "Cl to 3 Mo": 3}}, "known_errors": ["Against 9 binding energies of H, O and small molecules on Ru, Rh and Ir, derived from measurements, the mean absolute error was 0.33 eV (29% of the mean size) in rev-vdW-DF2, 0.49 (43%) in r²SCAN+rVV10, 0.33 (29%) in optB88-vdW and 0.29 (25%) in RPBE. In rev-vdW-DF2, all of them were too strong. RPBE's error is mostly that of NH₃ and two alkanes, which it binds too weakly or not at all. In rev-vdW-DF2, 7 differences between them of over 0.2 eV (0.61 on average) were 25% off, and 100% had the right sign. So rev-vdW-DF2 missed our pass mark (0.2 eV and 25%, with differences under 50% off and 85% right in sign). Trends between faces are barely tested. No measured case had a halogen, a precursor or a large ligand, or was on Mo or a compound.", "That check is of clean faces. Among spectators only two values were checked, water's binding among O on Ru and CO's barrier to burning among O on Rh (with 0.44 of a layer, against the measured 0.5), and the mean absolute error was 0.18 eV (20% of the mean size) in rev-vdW-DF2, 0.33 (37%) in r²SCAN+rVV10, 0.18 (21%) in optB88-vdW and 0.27 (30%) in RPBE. These are too few for a pass.", "A lower arrangement may exist. A fragment that is no step's reactant has seldom had such a start.", "Of 161 random states and tops on covered faces, a search twice as long from another seed found one lower by over 0.1 eV for 29 (18%), by 1.12 eV at most, and only a higher one for 25. It found one for 1 of the 2 that had none.", "In 14 random cases with no spin in the narrower cells, VASP's r²SCAN+rVV10 gave the saddles' heights over their two ends within 0.008 eV of this program's on average (1.0% of their mean size), and 0.04 eV at worst."], "search": "The learned potential PET-MAD relaxed 56 starts, and then 32 changes to the lowest. The starts brought the free molecule down onto the layer or into a hole in it, or took its poses from the clean face, so a lower form may lie behind a barrier. Some were set aside, as it broke up (4 starts); it left the surface (2 starts). Another learned potential relaxed the lowest again. DFT relaxed 5 of the proposed structures.", "reaction": "H2(g) → H2*", "its_energy_eV": {"covered": {"rev-vdW-DF2": -0.23, "r²SCAN+rVV10": -0.34, "optB88-vdW": -0.18, "RPBE": -0.05, "range": "0.29 eV, 145% of their mean size (0.16 eV without RPBE)", "signs": "agree"}, "clean": {"rev-vdW-DF2": -0.44, "r²SCAN+rVV10": -0.57, "optB88-vdW": -0.41, "RPBE": -0.27}}, "rise_from_the_clean_face_eV": {"rev-vdW-DF2": 0.21, "r²SCAN+rVV10": 0.23, "optB88-vdW": 0.23, "RPBE": 0.22, "range": "0.02 eV, 9% of their mean size (0.02 eV without RPBE)", "signs": "agree"}, "entrance": {"about": "A rough estimate of what it costs to get through the layer. PET-MAD pressed the molecule through the layer onto the slab and lifted it off in several ways, and DFT relaxed only the highest point of the lowest one or two, with the height of its centre held and springs that keep its bonds from stretching far, which can raise it. A point whose layer then moved by over 0.8 Å is passed over, so the easiest way in may be lower. It lay 2.3 Å from the slab. That is no saddle, it includes any rearranging of the layer, and the factor has no entropy.", "above_the_free_molecule_eV": {"rev-vdW-DF2": 0.26, "r²SCAN+rVV10": 0.19, "optB88-vdW": 0.3, "RPBE": 0.63, "range": "0.44 eV, 128% of their mean size (0.11 eV without RPBE)", "signs": "agree"}, "°C": [200, 300, 400], "log10_Boltzmann_factor": {"rev-vdW-DF2": [-2.7, -2.2, -1.9], "r²SCAN+rVV10": [-2.1, -1.7, -1.5], "optB88-vdW": [-3.2, -2.6, -2.2], "RPBE": [-6.7, -5.5, -4.7], "range": [4.6, 3.8, 3.2], "range_without_RPBE": [1.1, 0.9, 0.7]}}, "in_rev-vdW-DF2": {"bonded": "H to 1 Mo (×2)", "bonded_on_the_clean_face": "H to 1 Mo (×2)", "bonds_to_the_slab_Å": {"H1–Mo(s)": [1.93], "H2–Mo(s)": [1.95]}, "own_bonds_Å": {"H1–H2": 0.85}, "bader_charge_e": -0.1, "bader_charges_e": {"H1": -0.06, "H2": -0.04}, "work_function_eV": {"the_layer_alone": 5.08, "with_it": 5.14}, "wavenumbers_cm-1": "272 307 326 827 1408 2815", "to_the_nearest_spectators_Å": ["H1–Cl(l) 3.21", "H2–Cl(l) 3.25", "H2–Cl(l) 3.48"], "structure_Å": "H1 0.00 0.00 0.95; H2 -0.01 -0.81 0.69; Mo(s) 0.45 0.19 -0.91; Cl(l) 0.07 3.05 1.95; Cl(l) -3.01 -1.39 1.77; Cl(l) 3.34 -1.32 1.51"}, "doubts": ["Some of these results are doubtful; see the notes after them."], "notes_on_the_results": {"doubts": ["On PET-MAD 8 of 40 starts of H2* on the clean face broke up, so it may split as it lands. Its state is only the lowest that stayed whole."]}, "run_times": ["a search for a fragment's layers with the learned potential PET-MAD (84 atoms): 1,745 s on 16 vCPUs (AMD EPYC).", "anneals by molecular dynamics, and relaxations with a learned potential, and not DFT (74 atoms): 164 s on one shared H100.", "relaxations with a learned potential, and not DFT, 2 runs (74 to 76 atoms): 1 s each on one shared H100.", "rev-vdW-DF2 relaxation of a slab in our DFT code, 9 runs (74 to 76 atoms): 66 to 381 s each on 16 vCPUs (AMD EPYC, Intel Xeon).", "rev-vdW-DF2 single point on a slab in our DFT code, with a search for lower electronic states, 6 runs (74 to 76 atoms): 23 to 435 s each on 16 vCPUs (AMD EPYC, Intel Xeon).", "a search for a fragment's poses with the learned potential PET-MAD (68 atoms): 191 s on 16 vCPUs (AMD EPYC).", "a search for a fragment's poses among spectators with the learned potential PET-MAD (76 atoms): 325 s on 16 vCPUs (Intel Xeon).", "r²SCAN+rVV10 single point on a slab in our DFT code, with a search for lower electronic states, 4 runs (74 to 76 atoms): 201 to 416 s each on 16 vCPUs (AMD EPYC, Intel Xeon).", "optB88-vdW single point on a slab in our DFT code, with a search for lower electronic states, 4 runs (74 to 76 atoms): 44 to 78 s each on 16 vCPUs (AMD EPYC, Intel Xeon).", "RPBE single point on a slab in our DFT code, with a search for lower electronic states, 4 runs (74 to 76 atoms): 41 to 82 s each on 16 vCPUs (AMD EPYC, Intel Xeon).", "rev-vdW-DF2 force constants of an adsorbate by finite differences in our DFT code (76 atoms): 162 s on 16 vCPUs (Intel Xeon).", "rev-vdW-DF2 relaxation with a molecule's height held in our DFT code, with the learned potential PET-MAD choosing the steps, 2 runs (76 atoms): 125 to 307 s each on 16 vCPUs (Intel Xeon)."]}